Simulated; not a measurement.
{"formula": "Y2MnO4(AsO4)", "space_group": "I-4m2", "property": "relaxed structure and formation energy", "method": {"name": "r²SCAN+U (U = 1.7 eV on Mn)", "program": "dft", "known_error": "On oxides and halides with a U in our tests, it missed measured formation enthalpies by 0.03 eV per atom and volumes by 1% on average. Its competing phases and elements may have used any of our builds. Put on one zero, their energies agreed within 0.13 meV per atom in nine of ten, but about one magnetic run in fifty ended in another state."}, "notes": ["A learned potential took the relaxation's first steps, and DFT finished it. No distortion of lower symmetry was looked for, except any that an order of spins or orbitals brings, so the crystal may be unstable against one.", "The hull is built from a list of measured and predicted phases of these elements, in the same method. Most of those were relaxed by a learned potential and then loosely by DFT, which in a few left the potential's cell as it was.", "The energies of the metals with a U, and of O₂, F₂ and Cl₂, each have a shift that is fitted to measured formation enthalpies.", "A label such as Y1 counts that element's sites, in the structure's order.", "Our list of phases has no other structure of this formula, so none was compared.", "Its gap is called direct or indirect in the zone of the magnetic cell, which is twice as large as the crystal's primitive cell and folds its bands.", "In our tests on oxides, the gap in r²SCAN with a U missed measured ones by 0.5 eV on average, and was about as often too wide as too narrow.", "r²SCAN+U can choose the wrong magnetic order, or give one to a crystal that really has none."], "caution": "Some of these results are doubtful; see the notes after them.", "structure": {"cell": {"a": 7.086, "c": 6.256}, "sites": [["Y", "2a", 0, 0, 0], ["Y", "2c", 0, 0.5, 0.25], ["Mn", "2b", 0, 0, 0.5], ["As", "2d", 0, 0.5, 0.75], ["O", "8i", 0.1812, 0, 0.6748], ["O", "8i", 0.3189, 0, 0.0749]], "relaxed_in": "r²SCAN+U (U = 1.7 eV on Mn)", "before_relaxation": {"source": "a calculated one, made by putting other elements into a structure from the Materials Project or the Crystallography Open Database and relaxing it with the learned potential PET-OMat", "space_group": "I-4m2", "cell": {"a": 7.172, "c": 6.298}, "sites": [["Y", "2a", 0, 0, 0], ["Y", "2c", 0, 0.5, 0.25], ["Mn", "2b", 0, 0, 0.5], ["As", "2d", 0, 0.5, 0.75], ["O", "8i", 0.1812, 0, 0.6769], ["O", "8i", 0.3185, 0, 0.0717]]}}, "values": {"formation_energy_eV_per_atom": -2.625, "energy_above_hull_meV_per_atom": 67, "band_gap_eV": 1.88, "gap_is_direct": false, "least_direct_gap_eV": 1.89, "density_g_per_cm3": 4.61, "volume_Å3_per_atom": 13.09, "magnetic_order": "antiferromagnetic", "kind_of_order_is_decided_in_this_method": true, "net_moment_μB_per_formula_unit": 0.0, "dimensions_of_bonding": 3, "is_polar": false, "nearest_neighbours_Å": {"As–O": 1.69, "Mn–O": 1.69, "Y–O": 2.31}, "neighbours": {"Y1": "8 O (4 at 2.31 and 4 at 2.41 Å)", "Y2": "8 O (4 at 2.31 and 4 at 2.40 Å)", "Mn": "4 O at 1.69 Å [MnO₄ tetrahedron, angles 99 to 115°]", "As": "4 O at 1.69 Å [AsO₄ tetrahedron, angles 99 to 115°]", "O1": "1 Mn at 1.69 Å and 2 Y at 2.31 and 2.41 Å", "O2": "1 As at 1.69 Å and 2 Y at 2.31 and 2.40 Å"}, "shortest_distances_of_other_pairs_Å": {"Y–Mn": 3.13, "Y–Y": 3.87}, "lowest_mixture_of_other_formulas": [{"formula": "YAsO4", "space_group": "I4_1/amd", "share_of_atoms": 0.5, "formation_energy_eV_per_atom": -2.72, "structure_is_from": "the Materials Project"}, {"formula": "Y2Mn2O7", "space_group": "Fd-3m", "share_of_atoms": 0.458, "formation_energy_eV_per_atom": -2.906, "structure_is_from": "the Materials Project"}, {"formula": "O2", "share_of_atoms": 0.042}], "energy_above_that_mixture_meV_per_atom": 67}, "notes_on_the_results": {"notes": ["The lowest orders that were compared lie within 1 meV per magnetic atom of each other, so in this method the crystal would order only below about 10 K, if at all, unless other pairs of spins couple more strongly.", "Through its 8 O, Y1 shares edges with 4 Y and 2 Mn, and corners with 4 As. Through its 8 O, Y2 shares edges with 4 Y and 2 As, and corners with 4 Mn. Through its 4 O, Mn shares edges with 2 Y, and corners with 4 Y. Through its 4 O, As shares edges with 2 Y, and corners with 4 Y.", "The formation energy is relative to hcp Y (ferromagnetic in r²SCAN, unlike the real metal; the moments lower that metal by about 40 meV per Y atom), Mn's fitted energy, black As (not its usual form) and O₂'s fitted energy.", "Occupations of the d shells' natural orbitals, out of 1 for each spin, with U = 1.7 eV on Mn: Mn, majority 0.99 × 2, 0.48 × 3 and minority 0.39 × 2, 0.36, 0.27, 0.25.", "The electrons with a U may settle in several states, and this is the lowest that a search found in this cell."]}, "run_times": {"relaxation_and_ground_state": ["r²SCAN+U single point, 11 runs: from 8 s (12 atoms, 4×4×4 k-mesh, light settings) to 39 s (48 atoms, 16 k-points, spin-polarised, light settings) on 4 vCPUs (AMD EPYC), summing to 4.3 min.", "r²SCAN+U single point (24 atoms, 128 k-points, spin-polarised): 45 s on 16 vCPUs (AMD EPYC).", "r²SCAN+U search for the lowest filling of the orbitals, 2 runs (spin-polarised, light settings): 10 s (12 atoms, 3×3×3 k-mesh) and 14 s (24 atoms, 9 k-points) on 4 vCPUs (AMD EPYC).", "r²SCAN+U relaxation (12 atoms, 4×4×4 k-mesh, spin-polarised, 5 steps): 27 s on 4 vCPUs (AMD EPYC).", "r²SCAN+U single point with band energies, 3 runs (24 atoms, 128 k-points, spin-polarised): from 42 s (bands at 30 k-points) to 62 s (bands at 78 k-points) on 16 vCPUs (AMD EPYC), summing to 2.4 min.", "Together these used 71 vCPU-minutes."]}}